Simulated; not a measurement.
{"formula": "Sr2Sb", "space_group": "I4/mmm", "property": "orbital make-up of the electronic states", "method": {"name": "r²SCAN+rVV10, with Löwdin's projections of the states", "program": "our DFT code", "known_error": "In our tests on 61 crystals, our DFT code and VASP agreed within 0.05 eV on a centre and 1 point on a share nine times in ten, but another choice of orbitals often changes a share by 10 to 60% of itself, and typically moves a centre by 0.1 eV, or by 0.3 for an early metal's d and 0.7 for a metal's p."}, "notes": ["Our DFT code projects the states on free atoms' orbitals, made orthogonal by Löwdin's method, and our own script averages over energy, so counts and shares are approximate.", "A shell's centre is the mean energy of the middle 80% of its filled states, over all its element's atoms, and its marks are the means around their 10% and 90% points. Its count includes its share of the bonds, so a formally empty shell has one too.", "Energies are from the Fermi level, and states are counted down to −17 eV. A shell may have gaps between its marks, so its centre is a mean and needn't be a level. Weight in a distant band can pull a mark far out, and the centre too.", "Densities of states are of both spins, and are converged to about 5%, except beside narrow peaks and in dips. Those at the Fermi level are averaged over about 0.1 eV, so beside a steep edge they take in its tail.", "The rest of the states lies in shells that aren't named, such as most elements' outer s, or in no orbital, as between the atoms. Most metals' empty p shells aren't projected on, so their neighbours' counts and shares take in part of that weight.", "The empty d shell of Sr is projected on for the shares, and not for the counts.", "The d shell of Sr is wide enough to take in part of the neighbours' states, so its weight at the Fermi level can be too high.", "These states are calculated without spin–orbit coupling, which would split Sb 5p."], "values": {"filled_shells": {"Sb 5s": {"electrons_per_atom": 1.8, "centre_eV": -9.26, "lower_mark_eV": -9.5, "upper_mark_eV": -8.5}, "Sb 5p": {"electrons_per_atom": 5.0, "centre_eV": -2.42, "lower_mark_eV": -3.3, "upper_mark_eV": -1.7}}, "states_at_the_fermi_level_per_eV_per_atom": 0.27, "mean_states_per_eV_per_atom_in_ranges_from_the_fermi_level": {"−1.5 to 0 eV": 0.23, "−0.3 to 0 eV": 0.29, "0 to 0.3 eV": 0.23, "0 to 1.5 eV": 0.72}, "shares_at_the_fermi_level_percent": {"Sr 4d": 66, "Sb 5p": 6, "Sb 5s": 1, "the rest": 27}, "states_at_the_fermi_level_per_eV_per_atom_of_its_element": {"Sr 4d": 0.27, "Sb 5s": 0.006, "Sb 5p": 0.046}}, "structure": {"cell": {"a": 5.008, "c": 17.744}, "sites": [["Sr", "4c", 0, 0.5, 0], ["Sr", "4e", 0, 0, 0.1779], ["Sb", "4e", 0, 0, 0.3652]], "relaxed_in": "r²SCAN+rVV10", "starting_structure": "a calculated one from the Materials Project"}, "ground_state": {"method": "r²SCAN+rVV10", "program": "our DFT code", "energy_above_hull_meV_per_atom": 30, "magnetic_order": "none"}, "notes_on_the_results": {"notes": ["Within 1.5 eV of the Fermi level the density of states, per eV and atom and averaged over about 0.1 eV, is highest (1.18) at +0.90 eV. Within 1.5 eV of the Fermi level it is lowest (0.071) at −1.40 eV."]}, "run_times": {"this_property": ["Our DFT code, r²SCAN+rVV10 single point with density of states, 2 runs (6 atoms, 8×8×8 k-mesh, 14×14×14 k-mesh for the density of states): 17 s each on 16 vCPUs (AMD EPYC).", "Of these, the runs added for the analysis of the shells (methods run: r²SCAN+rVV10) used 4.5 vCPU-minutes.", "Of these, the runs added for the analysis of the Fermi level (methods run: r²SCAN+rVV10) used 4.5 vCPU-minutes.", "A calculation may also rest on runs that weren't added for it."]}}